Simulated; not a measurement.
{"formula": "InAlP2", "space_group": "P-4m2", "property": "point defect", "of": {"defect": "P vacancy"}, "method": {"name": "HSE06 supercell at one k-point, with the atoms relaxed from where r²SCAN left them after a search in PBEsol, and corrected for its size, with r²SCAN's changes of energy in a larger supercell of 96 atoms", "program": "VASP 6.6.1, with our DFT code for the band gap and the permittivities, and pydefect 0.10.1 for the correction", "known_error": "Seven anion vacancies' levels were 0.5 eV from measured ones on average; those tests had no larger supercell and no relaxation in the hybrid."}, "notes": ["The remaining notes are on the crystal's structure and ground state.", "The gap in r²SCAN is typically 20 to 30% too narrow, by our tests."], "caution": "Some of these results are doubtful; see the notes after them.", "values": {"host_band_gap_eV": 2.27, "stable_charges": [3, 1, 0, -1, -2], "transition_levels": [{"charges": "+3/+1", "above_valence_band_eV": 0.14, "below_conduction_band_eV": 2.13}, {"charges": "+1/0", "above_valence_band_eV": 1.54, "below_conduction_band_eV": 0.73}, {"charges": "0/-1", "above_valence_band_eV": 1.81, "below_conduction_band_eV": 0.46}, {"charges": "-1/-2", "above_valence_band_eV": 2.22, "below_conduction_band_eV": 0.05}], "capture_of_a_carrier": {"charge_before": 0, "captures": "hole", "zero_phonon_line_eV": 1.54, "relaxation_energy_eV": 0.37, "mean_phonon_energy_meV": 26, "huang_rhys_factor": 14.1, "classical_barrier_to_nonradiative_capture_eV": 0.92, "emission_peak_if_radiative_eV": 1.17, "emission_width_at_300_K_eV": 0.34}}, "structure": {"cell": {"a": 4.017, "c": 5.693}, "sites": [["In", "1a", 0, 0, 0], ["Al", "1c", 0.5, 0.5, 0.5], ["P", "2g", 0, 0.5, 0.2725]], "relaxed_in": "r²SCAN", "starting_structure": "a calculated one, made by putting other elements into a structure from the Materials Project or the Crystallography Open Database and relaxing it with the learned potential PET-OMat"}, "ground_state": {"method": "r²SCAN", "program": "our DFT code", "energy_above_hull_meV_per_atom": 14, "magnetic_order": "none"}, "notes_on_the_results": {"notes": ["Charges from +3 to −3 were calculated, in a supercell of 48 atoms whose images lie 10.6 Å apart. There, at one mean-value k-point, away from Γ, VASP relaxed 19 defect structures with PBEsol, and then, with r²SCAN, the best at each charge that the defect held. A relaxation stops, often at its first step in the second functional, once it is predicted to gain under 4 meV more in the first or 8 meV in the second, and that gain is counted. One that runs out of steps may have up to 50 meV left. The size correction (after Kumagai and Oba) uses a static permittivity of 10.9.", "VASP then relaxed the perfect cell and seven of the defect's structures in HSE06, on the same lattice. The perfect cell's atoms hardly moved. The valence-band top is the perfect cell's highest level, moved by r²SCAN's step from its k-point to the true top, and the gap of 2.3 eV is HSE06's by our DFT code.", "With r²SCAN, VASP also relaxed the states that are stable or nearly so in a larger supercell, of 96 atoms whose images lie 13.9 Å apart, and corrected them likewise. That changed their energies by −0.01 eV at +3, +0.08 eV at +2, +0.10 eV at +1, +0.03 eV at 0, +0.25 eV at −1, +0.12 eV at −2 and 0.00 eV at −3. HSE06 wasn't run in that cell, and its energies at those charges are given the same changes. A still larger cell might move a level by up to as much again, either way.", "As the Fermi level rises through the gap, the defect's charge goes from +3 to +1, then 0, then −1, then −2. (+3/+1) lies 0.14 eV above the valence-band top and 2.13 eV below the conduction-band bottom. It takes more than one electron at once (negative U), and there the charge +2 lies 0.23 eV higher. (+1/0) lies 1.54 eV above the valence-band top and 0.73 eV below the conduction-band bottom. (0/−1) lies 1.81 eV above the valence-band top and 0.46 eV below the conduction-band bottom. (−1/−2) lies 2.22 eV above the valence-band top and 0.05 eV below the conduction-band bottom.", "Counting from the valence-band top, the study from r²SCAN's energies, in the same gap, has (+3/+1) at 0.04 eV; (+1/0) at 1.47 eV; (0/−1) at 1.84 eV; (−1/−2) at 2.15 eV.", "At a charge of +3, its 2 nearest Al (at first 2.39 Å away) move about 0.6 Å outwards, and its 2 nearest In (at first 2.54 Å away) move about 0.5 Å outwards. At a charge of +1, its 2 nearest Al (at first 2.39 Å away) move about 0.5 Å outwards, and its 2 nearest In (at first 2.54 Å away) move about 0.4 Å inwards. At a charge of 0, with one unpaired electron and 34% of the atoms' spin on one Al, its 2 nearest Al (at first 2.39 Å away) move by up to 0.5 Å outwards, and its 2 nearest In (at first 2.54 Å away) move about 0.4 Å inwards. At a charge of −1, its 2 nearest Al (at first 2.39 Å away) move about 0.3 Å inwards, and its 2 nearest In (at first 2.54 Å away) move about 0.3 Å inwards. At a charge of −2, with one unpaired electron and 55% of the atoms' spin on two Al, two In and one P, its 2 nearest Al (at first 2.39 Å away) move about 0.4 Å inwards, and its 2 nearest In (at first 2.54 Å away) move about 0.4 Å inwards.", "The defect's own relaxation in HSE06 gained 0.01 eV at +3, 0.01 eV at +2, 0.01 eV at +1, 0.01 eV at 0, 0.01 eV at −1, 0.01 eV at −2 and 0.02 eV at −3.", "At a charge of 0 the defect can capture a hole from the valence-band top, which frees 1.54 eV. The atoms then move, by 2.9 amu^½ Å in mass-weighted distance, and give 0.37 eV to phonons, so the emission peaks at 1.17 eV. Of that relaxation, 0.06 eV is the correction for the cell's size, mostly for the ions' polarisation beyond it. The motion and its forces are only those within the cell. By the forces that set off that motion, the phonons' mean energy is 26 meV, and so the Huang–Rhys factor is 14. That makes the band 0.23 eV wide at half its height in the cold, and 0.34 eV at 300 K. The two states' parabolas cross 0.92 eV up, which is the classical barrier to capture without light. Any error in HSE06's gap passes into these energies. Stiff modes rule the phonons' mean energy, so the Huang–Rhys factor is a lower bound. In our one test, HSE06 put the emission of C in GaN 0.6 eV too low.", "That near the valence-band top, and at so high a charge, (+3/+1) may not lie in the gap at all, given the error of the correction for the cell's size. That near the conduction-band bottom, and at so high a charge, (−1/−2) may not lie in the gap at all, given the error of the correction for the cell's size.", "The remaining notes are on the crystal's structure and ground state.", "Another structure of this formula, one from Alexandria in space group I-42d, lies 14 meV per atom below the crystal."]}, "run_times": {"this_property": ["Our DFT code, r²SCAN single point (4 atoms, 96 k-points): 8 s on 4 vCPUs (Intel Xeon Platinum 8259CL).", "Our DFT code, HSE06 single point with band energies (4 atoms, 108 k-points, bands at 2 k-points): 9 s on 16 vCPUs (AMD EPYC).", "Our DFT code, r²SCAN single point with band energies (4 atoms, 245 k-points, bands at 4 k-points): 7 s on 4 vCPUs (AMD EPYC 7R43).", "Our DFT code, r²SCAN DFPT Γ-point phonons, permittivity and Born charges with their ground state (4 atoms, 150 k-points, 700-point k-mesh for the density and further k-points of its own for the field's response): 51 s on 4 vCPUs (Intel Xeon).", "pydefect, finite-size charge corrections, 36 runs: 1 to 3 s each on 4 vCPUs (AMD EPYC), summing to 79 s.", "Its runs, timed or not, include those on the perfect crystal, and the semilocal search for the defect's structures."]}}